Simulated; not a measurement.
{"formula": "C26H42Cl4N4O", "space_group": "P1", "property": "relaxed structure and formation energy", "method": {"name": "r²SCAN+rVV10", "program": "dft", "known_error": "On molecular and organic crystals with hydrogen in our tests, none with a Hubbard U, it put 14 formation energies 0.1 eV per atom below their measured enthalpies, and made volumes 5% too small, on average. Its competing phases and elements may have used any of our builds. Put on one zero, their energies agreed within 0.13 meV per atom in nine of ten, but about one magnetic run in fifty ended in another state."}, "notes": ["The hull is built from a list of measured and predicted phases of these elements, in the same method. Most of those were relaxed by a learned potential and then loosely by DFT, which in a few left the potential's cell as it was.", "The formation energy leaves out zero-point energy, which matters with so much hydrogen, and in our tests those of compounds rich in N–H bonds lay 0.06 to 0.19 eV per atom below their measured enthalpies.", "The cohesive energy is relative to free atoms, and not to free molecules.", "An organic compound can lie far above the hull and still keep, since its bonds change only over high barriers.", "The groups are judged by their atoms' distances, and leave out bonds to metals.", "A label such as C1 counts that element's sites, in the structure's order.", "The formation energy is relative to graphite, H₂ molecules, O₂ molecules, N₂ molecules and Cl₂ molecules.", "Our list of phases has no other structure of this formula, so none was compared.", "In a crystal of molecules, the gap in r²SCAN+rVV10 was typically 35 to 45% narrower than by G₀W₀ in our tests."], "structure": {"cell": {"a": 6.685, "b": 9.32, "c": 11.32, "alpha": 103.81, "beta": 91.97, "gamma": 97.9}, "sites": [["C", "1a", 0, 0, 0], ["C", "1a", -0.0257, 0.3861, 0.5194], ["C", "1a", 0.0221, 0.5169, 0.4633], ["C", "1a", 0.0584, 0.6668, 0.5571], ["C", "1a", 0.0912, 0.5071, 0.8879], ["C", "1a", 0.0828, 0.8008, 0.5002], ["C", "1a", 0.1454, 0.3077, 0.9781], ["C", "1a", 0.1223, 0.3376, 0.5825], ["C", "1a", 0.1208, 0.6862, 0.2745], ["C", "1a", 0.1549, 0.5247, 0.2607], ["C", "1a", 0.22, 0.4402, 0.9473], ["C", "1a", 0.2213, 0.7914, 0.3939], ["C", "1a", 0.4024, 0.5824, 0.4344], ["C", "1a", 0.4247, 0.7439, 0.4215], ["C", "1a", 0.5106, 0.0388, 0.057], ["C", "1a", 0.5295, 0.8743, 0.0437], ["C", "1a", 0.7303, 0.8526, 0.1028], ["C", "1a", 0.7342, 0.1844, 0.5552], ["C", "1a", 0.7858, 0.9731, 0.2222], ["C", "1a", 0.7781, 0.3087, 0.5077], ["C", "1a", 0.8018, 0.1323, 0.2044], ["C", "1a", 0.8208, 0.318, 0.8906], ["C", "1a", 0.8495, 0.0993, 0.9764], ["C", "1a", 0.9003, 0.8482, 0.0146], ["C", "1a", 0.888, 0.1396, 0.6153], ["C", "1a", 0.9437, 0.244, 0.9492], ["H", "1a", 0.0186, 0.7937, 0.0469], ["H", "1a", -0.0414, 0.6913, 0.2669], ["H", "1a", 0.0211, 0.447, 0.217], ["H", "1a", 0.0949, 0.9846, 0.9224], ["H", "1a", 0.0998, 0.057, 0.081], ["H", "1a", 0.1382, 0.608, 0.8583], ["H", "1a", 0.1428, 0.899, 0.5729], ["H", "1a", 0.1887, 0.1807, 0.6738], ["H", "1a", 0.1905, 0.6705, 0.6184], ["H", "1a", 0.1851, 0.7231, 0.1972], ["H", "1a", 0.2481, 0.2563, 0.0253], ["H", "1a", 0.2209, 0.3819, 0.3657], ["H", "1a", 0.2786, 0.391, 0.6007], ["H", "1a", 0.2513, 0.904, 0.3792], ["H", "1a", 0.2871, 0.4991, 0.2102], ["H", "1a", 0.3775, 0.4888, 0.9685], ["H", "1a", 0.4039, 0.8259, 0.0884], ["H", "1a", 0.427, 0.0822, 0.1357], ["H", "1a", 0.4248, 0.5755, 0.5285], ["H", "1a", 0.4408, 0.0582, 0.9749], ["H", "1a", 0.5029, 0.8179, 0.5048], ["H", "1a", 0.5132, 0.8129, 0.9478], ["H", "1a", 0.5095, 0.521, 0.3801], ["H", "1a", 0.5209, 0.753, 0.3465], ["H", "1a", 0.5757, 0.9217, 0.7194], ["H", "1a", 0.582, 0.1239, 0.5459], ["H", "1a", 0.6521, 0.7722, 0.7201], ["H", "1a", 0.662, 0.2764, 0.8626], ["H", "1a", 0.6847, 0.2461, 0.093], ["H", "1a", 0.6691, 0.9589, 0.2857], ["H", "1a", 0.6572, 0.3424, 0.459], ["H", "1a", 0.7061, 0.7434, 0.1243], ["H", "1a", 0.7129, 0.2, 0.2682], ["H", "1a", 0.7473, 0.0381, 0.8977], ["H", "1a", 0.7933, 0.4947, 0.8182], ["H", "1a", 0.8385, 0.778, 0.9255], ["H", "1a", 0.8682, 0.0433, 0.6541], ["H", "1a", 0.8931, 0.5147, 0.4002], ["H", "1a", 0.9298, 0.9611, 0.2649], ["H", "1a", 0.9581, 0.1878, 0.2152], ["H", "1a", 0.9285, 0.6714, 0.6133], ["H", "1a", 0.9331, 0.8179, 0.4685], ["O", "1a", 0.6956, 0.8721, 0.7085], ["N", "1a", 0.0746, 0.2184, 0.628], ["N", "1a", 0.1991, 0.4953, 0.3825], ["N", "1a", 0.713, 0.1348, 0.0817], ["N", "1a", 0.8963, 0.4446, 0.862], ["Cl", "1a", 0.3043, 0.1809, 0.3393], ["Cl", "1a", 0.3669, 0.082, 0.7617], ["Cl", "1a", 0.5582, 0.553, 0.7423], ["Cl", "1a", 0.6408, 0.457, 0.1484]], "relaxed_in": "r²SCAN+rVV10", "before_relaxation": {"source": "a measured one from the Crystallography Open Database", "space_group": "P1", "cell": {"a": 6.737, "b": 9.42, "c": 11.721, "alpha": 101.99, "beta": 92.63, "gamma": 98.12}, "sites": [["C", "1a", 0, 0, 0], ["C", "1a", 0.0016, 0.3792, 0.5185], ["C", "1a", 0.0493, 0.5108, 0.4606], ["C", "1a", 0.0868, 0.6565, 0.5487], ["C", "1a", 0.0971, 0.5031, 0.89], ["C", "1a", 0.1131, 0.7899, 0.4936], ["C", "1a", 0.1436, 0.3078, 0.982], ["C", "1a", 0.1466, 0.3349, 0.5839], ["C", "1a", 0.1513, 0.6829, 0.2789], ["C", "1a", 0.1784, 0.5228, 0.2669], ["C", "1a", 0.2215, 0.4394, 0.9507], ["C", "1a", 0.2465, 0.7818, 0.3927], ["C", "1a", 0.426, 0.5725, 0.4312], ["C", "1a", 0.4472, 0.7334, 0.422], ["C", "1a", 0.5222, 0.0426, 0.0627], ["C", "1a", 0.5363, 0.881, 0.0534], ["C", "1a", 0.7363, 0.8576, 0.1074], ["C", "1a", 0.765, 0.1814, 0.5533], ["C", "1a", 0.8026, 0.972, 0.2194], ["C", "1a", 0.8087, 0.3007, 0.5041], ["C", "1a", 0.8206, 0.13, 0.2009], ["C", "1a", 0.8285, 0.3153, 0.8905], ["C", "1a", 0.8524, 0.1011, 0.9801], ["C", "1a", 0.9004, 0.8514, 0.0192], ["C", "1a", 0.9174, 0.1393, 0.6155], ["C", "1a", 0.9474, 0.245, 0.9524], ["H", "1a", 0.004, 0.8016, 0.0461], ["H", "1a", 0.0086, 0.6885, 0.2732], ["H", "1a", 0.0571, 0.4596, 0.2288], ["H", "1a", 0.0794, 0.9834, 0.9329], ["H", "1a", 0.0911, 0.0483, 0.0678], ["H", "1a", 0.1459, 0.5901, 0.868], ["H", "1a", 0.1683, 0.8754, 0.5539], ["H", "1a", 0.2017, 0.1847, 0.6678], ["H", "1a", 0.2067, 0.6595, 0.5988], ["H", "1a", 0.2097, 0.7189, 0.2142], ["H", "1a", 0.227, 0.2624, 0.0236], ["H", "1a", 0.2487, 0.3987, 0.3708], ["H", "1a", 0.2769, 0.3863, 0.5962], ["H", "1a", 0.2773, 0.8813, 0.3787], ["H", "1a", 0.2884, 0.5024, 0.2185], ["H", "1a", 0.355, 0.4817, 0.9712], ["H", "1a", 0.4274, 0.8375, 0.0925], ["H", "1a", 0.4412, 0.0751, 0.1265], ["H", "1a", 0.448, 0.5674, 0.5125], ["H", "1a", 0.4554, 0.0547, 0.9911], ["H", "1a", 0.5078, 0.7948, 0.4957], ["H", "1a", 0.52, 0.8311, 0.9716], ["H", "1a", 0.5277, 0.5262, 0.388], ["H", "1a", 0.5373, 0.7487, 0.362], ["H", "1a", 0.5937, 0.9067, 0.7128], ["H", "1a", 0.6351, 0.1297, 0.545], ["H", "1a", 0.6837, 0.7977, 0.7318], ["H", "1a", 0.6945, 0.2752, 0.8689], ["H", "1a", 0.6977, 0.2407, 0.0848], ["H", "1a", 0.7063, 0.9594, 0.2769], ["H", "1a", 0.7083, 0.3293, 0.4608], ["H", "1a", 0.7138, 0.7618, 0.1288], ["H", "1a", 0.7567, 0.1887, 0.2624], ["H", "1a", 0.7606, 0.0489, 0.9124], ["H", "1a", 0.8197, 0.4697, 0.8218], ["H", "1a", 0.8407, 0.7923, 0.9445], ["H", "1a", 0.8929, 0.0565, 0.6474], ["H", "1a", 0.9306, 0.512, 0.4095], ["H", "1a", 0.9317, 0.9562, 0.2503], ["H", "1a", 0.9616, 0.172, 0.2067], ["H", "1a", 0.9747, 0.6621, 0.5977], ["H", "1a", 0.9813, 0.8051, 0.4662], ["O", "1a", 0.708, 0.8767, 0.7082], ["N", "1a", 0.0979, 0.2182, 0.6289], ["N", "1a", 0.2218, 0.4909, 0.3836], ["N", "1a", 0.7243, 0.1365, 0.0834], ["N", "1a", 0.9055, 0.4426, 0.8612], ["Cl", "1a", 0.3205, 0.1793, 0.3409], ["Cl", "1a", 0.3781, 0.0812, 0.766], ["Cl", "1a", 0.5834, 0.5546, 0.7372], ["Cl", "1a", 0.6585, 0.455, 0.1459]]}}, "values": {"formation_energy_eV_per_atom": -0.218, "energy_above_hull_meV_per_atom": 144, "cohesive_energy_eV_per_atom": 4.45, "band_gap_eV": 3.12, "gap_is_direct": false, "least_direct_gap_eV": 3.13, "density_g_per_cm3": 1.39, "volume_Å3_per_atom": 8.79, "magnetic_order": "none", "covalent_groups_of_non_metals_per_formula_unit": {"C13H20N2": 2, "H2O": 1}, "dimensions_of_bonding": 0, "is_polar": true, "nearest_neighbours_Å": {"H–O": 0.98, "H–N": 1.05, "C–H": 1.08, "C–C": 1.38, "H–Cl": 1.97}, "neighbours": {"C1, C4, C6, C9, C14, C16, C19 and C24": "2 H at 1.09 to 1.10 Å (106 to 107° apart) and 2 C at 1.52 to 1.54 Å (C–C–C 113 to 116°)", "C2 and C26": "3 C at 1.39 to 1.51 Å", "C3 and C23": "1 H at 1.09 Å, 2 C at 1.51 to 1.52 Å and 1 N at 1.53 Å", "C5, C8, C22 and C25": "1 H at 1.08 to 1.09 Å, 1 N at 1.34 Å and 1 C at 1.38 to 1.39 Å (N–C–C 119 to 121°)", "C7, C11, C18 and C20": "1 H at 1.08 to 1.09 Å and 2 C at 1.38 to 1.39 Å (C–C–C 119 to 121°)", "C10, C13, C15 and C21": "2 H at 1.09 Å (109 to 110° apart), 1 N at 1.49 to 1.51 Å and 1 C at 1.53 Å (N–C–C 111 to 112°)", "C12 and C17": "1 H at 1.09 Å and 3 C at 1.53 to 1.54 Å", "H1, H2, H3, H4, H5, H6, H7, H9, H10, H11, H13, H14, H15, H16, H17, H18, H19, H20, H21, H22, H23, H24, H26, H28, H30, H31, H32, H33, H34, H36, H37, H38, H39, H40, H41 and H42": "1 C at 1.08 to 1.10 Å", "H8, H12, H29 and H35": "1 N at 1.05 to 1.06 Å, facing 1 Cl at 1.97 to 1.98 Å (N–H···Cl 168 to 172°)", "H25 and H27": "1 O at 0.98 Å, facing 1 Cl at 2.13 to 2.16 Å (O–H···Cl 165 to 179°)", "O": "2 H at 0.98 Å (105° apart)", "N1 and N4": "1 H at 1.05 Å and 2 C at 1.34 Å (C–N–C 123°)", "N2 and N3": "1 H at 1.06 Å and 3 C at 1.49 to 1.53 Å", "Cl1, Cl2, Cl3 and Cl4": "1 H at 1.97 to 1.98 Å"}, "lowest_mixture_of_other_formulas": [{"formula": "CH4", "space_group": "I-43m", "share_of_atoms": 0.39, "formation_energy_eV_per_atom": -0.258, "structure_is_from": "the Materials Project"}, {"formula": "NH4Cl", "space_group": "P-43m", "share_of_atoms": 0.312, "formation_energy_eV_per_atom": -0.706, "structure_is_from": "the Materials Project"}, {"formula": "C", "share_of_atoms": 0.26}, {"formula": "H2O", "space_group": "R-3", "share_of_atoms": 0.039, "formation_energy_eV_per_atom": -1.067, "structure_is_from": "the Materials Project"}], "energy_above_that_mixture_meV_per_atom": 144}, "measured": ["Measured at 294 K: a = 6.737 Å, b = 9.420 Å, c = 11.721 Å, α = 101.99°, β = 92.63° and γ = 98.12° (Journal of Organic Chemistry, 2008; COD 4023383). The relaxed volume is 5.8% smaller. In the measured cell, the relaxed fractional coordinates put every atom but H within 0.15 Å of its measured place, and every H within 0.32 Å. A measured place of H is often rough, above all where it was found with X-rays, which hardly see H and put it too near the atom that it is bonded to."], "notes_on_the_results": {"notes": ["DFT reaches this structure both by itself and after a learned potential has taken the relaxation's first steps. No distortion of lower symmetry was looked for, except any that an order of spins or orbitals brings, so the crystal may be unstable against one.", "Its volume ends 6% smaller than in the measured structure from which it began. The calculation leaves out thermal and zero-point expansion.", "The strongest bonds, judged by their lengths, form separate C₁₃H₂₀N₂ and H₂O groups and single Cl atoms, and the shortest contact between those is H–Cl at 1.97 Å. Between atoms other than H it is N–Cl at 3.01 Å.", "No moments survive from a start with parallel spins.", "The band gap is indirect, from the zone-boundary point k = (0, 0.5, −0.5) to the zone-boundary point k = (0.5, 0, 0). The least direct gap lies at the zone-boundary point k = (0.5, −0.5, 0). Here k is in the reciprocal axes of the conventional cell."]}, "run_times": {"relaxation_and_ground_state": ["The learned potential PET-MAD, first guess at the structure, which DFT may not use (77 atoms): 1.8 min on 4 vCPUs (AMD EPYC).", "r²SCAN+rVV10 single point, 2 runs (77 atoms, 18 k-points, spin-polarised): 28 to 79 s each on 16 vCPUs.", "r²SCAN+rVV10 relaxation, 3 runs (77 atoms): from 22 s (12 k-points, 10 steps) to 43 s (72 k-points, 2 steps) on 16 vCPUs (AMD EPYC), summing to 1.8 min.", "r²SCAN+rVV10 single point with band energies, 2 runs (77 atoms, 18 k-points): 55 s (bands at 67 k-points) and 83 s (bands at 96 k-points) on 16 vCPUs.", "Together these used 1.7 vCPU-hours."]}}